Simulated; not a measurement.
{"formula": "Rb2Co2PdS4", "space_group": "C2/m", "property": "relaxed structure and formation energy", "method": {"name": "r²SCAN", "program": "dft", "known_error": "On compounds other than oxides and halides in our tests, it missed measured formation enthalpies by 0.06 eV per atom and volumes by 1.6% on average. Its competing phases and elements may have used any of our builds. Put on one zero, their energies agreed within 0.13 meV per atom in nine of ten, but about one magnetic run in fifty ended in another state."}, "notes": ["A learned potential took the relaxation's first steps, and DFT finished it. No distortion of lower symmetry was looked for, except any that an order of spins or orbitals brings, so the crystal may be unstable against one.", "The hull is built from a list of measured and predicted phases of these elements, in the same method. Most of those were relaxed by a learned potential and then loosely by DFT, which in a few left the potential's cell as it was.", "In our tests the cohesive energies of 22 transition metals missed by 0.4 eV per atom on average, and a compound carries its elements' errors in proportion.", "A label such as Co1 counts that element's sites, in the structure's order.", "Our list of phases has no other structure of this formula, so none was compared.", "Its gap is called direct or indirect in the zone of the magnetic cell, which is twice as large as the crystal's primitive cell and folds its bands.", "r²SCAN's large moments can open a gap in a chalcogenide or pnictide of Fe, Co or Ni that is really a metal, as FeSe is, though a real gap may also be over twice as wide.", "r²SCAN can choose the wrong magnetic order, or give one to a crystal that really has none."], "caution": "Some of these results are doubtful; see the notes after them.", "values": {"formation_energy_eV_per_atom": -0.814, "energy_above_hull_meV_per_atom": 35, "cohesive_energy_eV_per_atom": 3.8, "band_gap_eV": 0.88, "gap_is_direct": true, "least_direct_gap_eV": 0.88, "density_g_per_cm3": 4.14, "volume_Å3_per_atom": 23.31, "magnetic_order": "antiferromagnetic", "kind_of_order_is_decided_in_this_method": false, "net_moment_μB_per_formula_unit": 0.0, "dimensions_of_bonding": 3, "is_polar": false, "nearest_neighbours_Å": {"Co–S": 2.21, "Pd–S": 2.36, "Rb–S": 3.4}, "neighbours": {"Rb": "8 S at 3.40 to 3.60 Å", "Co1": "4 S at 2.21 Å, 2 Co at 2.85 Å and 2 Pd at 2.96 Å [CoS₄ square, angles 84 to 96°]", "Co2": "4 S at 2.21 Å [CoS₄ square, angles 84 to 96°]", "Pd": "4 S at 2.36 Å and 2 Co at 2.96 Å [PdS₄ square, angles 78 to 102°]", "S": "2 Co at 2.21 Å, 1 Pd at 2.36 Å and 4 Rb at 3.40 to 3.60 Å"}, "shortest_distances_of_other_pairs_Å": {"Rb–Pd": 3.64, "Rb–Co": 3.72, "Rb–Rb": 3.9}, "lowest_mixture_of_other_formulas": [{"formula": "Rb2Co3S4", "space_group": "Ibam", "share_of_atoms": 0.667, "formation_energy_eV_per_atom": -0.843, "structure_is_from": "the Materials Project"}, {"formula": "Rb2Pd3S4", "space_group": "Fmmm", "share_of_atoms": 0.333, "formation_energy_eV_per_atom": -0.862, "structure_is_from": "the Materials Project"}], "energy_above_that_mixture_meV_per_atom": 35}, "structure": {"cell": {"a": 6.11, "b": 13.912, "c": 5.702, "beta": 120.06}, "sites": [["Rb", "4g", 0, 0.3374, 0], ["Co", "2a", 0, 0, 0], ["Co", "2c", 0, 0, 0.5], ["Pd", "2d", 0, 0.5, 0.5], ["S", "8j", 0.153, 0.1067, 0.3313]], "relaxed_in": "r²SCAN", "before_relaxation": {"source": "a calculated one from the Open Quantum Materials Database", "space_group": "C2/m", "cell": {"a": 6.117, "b": 13.796, "c": 5.686, "beta": 118.96}, "sites": [["Rb", "4g", 0, 0.3401, 0], ["Co", "2a", 0, 0, 0], ["Co", "2c", 0, 0, 0.5], ["Pd", "2d", 0, 0.5, 0.5], ["S", "8j", 0.1522, 0.1075, 0.3285]]}}, "notes_on_the_results": {"notes": ["Through its 4 S, each Co shares edges with 2 Co and 2 Pd. Through its 4 S, Pd shares edges with 4 Co. That count leaves out Rb.", "The formation energy is relative to bcc Rb, ferromagnetic fcc Co (lower in r²SCAN than its usual form), fcc Pd (ferromagnetic in r²SCAN, unlike the real metal; the moments lower that metal by about 10 meV per Pd atom) and orthorhombic S₈.", "The magnetic order is undecided, since the lowest states are too close to rank with confidence.", "The gap depends on the order: in r²SCAN and on the same k-points, another state, with a net moment of 2.0 μB per formula unit, has a gap that is 0.26 eV narrower."]}, "run_times": {"relaxation_and_ground_state": ["The learned potential PET-OMat, first guess at the structure, which DFT may not use (9 atoms): 6 s on 4 vCPUs (AMD EPYC).", "r²SCAN single point, 7 runs (9 atoms): from 10 s (108 k-points, spin-polarised, light settings) to 26 s (144 k-points, spin-polarised, light settings) on 4 vCPUs, summing to 2.2 min.", "r²SCAN single point, 9 runs (spin-polarised): from 12 s (9 atoms, 192 k-points) to 1.8 min (36 atoms, 36 k-points, light settings) on 16 vCPUs (Intel Xeon), summing to 5.2 min.", "r²SCAN relaxation (9 atoms, 90 k-points, spin-polarised, 6 steps): 18 s on 16 vCPUs (Intel Xeon).", "r²SCAN single point with band energies, 3 runs (18 atoms, 96 k-points, spin-polarised): from 36 s (bands at 30 k-points) to 82 s (bands at 219 k-points) on 16 vCPUs, summing to 3.2 min.", "Together these used 2.5 vCPU-hours."]}}